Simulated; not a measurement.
{"formula": "LuBi3O6", "space_group": "R-3", "property": "surface energy and band edges", "of": {"face": "(1 0 -1 1)", "terminations": ["O, with Bi at 0.41 Å beneath it as cut", "O, with Bi at 0.45 Å beneath it as cut"]}, "method": {"name": "r²SCAN on a slab", "program": "dft"}, "notes": ["The slab's two sides differ, so its energy and stress are their means, and any pair of numbers is in the order of the terminations.", "The slab is bare and stoichiometric. A learned potential (PET-OMat) chose its cut.", "The values leave out spin–orbit coupling.", "The remaining notes are on the crystal's structure and ground state.", "With spin–orbit coupling a gap in r²SCAN is usually too narrow, so it needn't be nearer the real one than the gap without."], "caution": "Some of these results are doubtful; see the notes after them.", "values": {"mean_surface_energy_J_per_m2": null, "ionisation_energy_eV": null, "electron_affinity_eV": null}, "structure": {"cell": {"a": 10.336, "c": 10.951}, "sites": [["Lu", "3a", 0, 0, 0], ["Lu", "3b", 0, 0, 0.5], ["Bi", "18f", 0.0494, 0.257, 0.2058], ["O", "18f", 0.021, 0.1737, 0.869], ["O", "18f", 0.0526, 0.202, 0.3921]], "relaxed_in": "r²SCAN", "starting_structure": "a calculated one from the Materials Project", "slab": {"atoms": 60, "thickness_A": 20.8, "surface_cell": {"a": 7.0, "b": 7.0, "gamma": 95.3}}}, "ground_state": {"method": "r²SCAN", "program": "dft", "energy_above_hull_meV_per_atom": 67, "magnetic_order": "none"}, "notes_on_the_results": {"notes": ["As cut, the slab has an electric field inside, from a polar cut or from charge that passes between its sides, and it wasn't relaxed. Another termination of this face needn't have one. Such a field tilts a slab's levels, and makes its energy depend on its thickness. So its figures are unreliable, and none is given as a value.", "The cut breaks 8.2 Bi–O (2.12 to 2.43 Å) and 2.1 Lu–O (2.22 Å) bonds per nm², besides 4.1 Bi–O (2.71 to 2.88 Å) contacts, for the two new faces together.", "The remaining notes are on the crystal's structure and ground state.", "Without spin–orbit coupling, a wide gap in r²SCAN of an oxide of Bi is typically within about 10% of the measured edge of absorption."], "on_the_method": {"known_error": "None applies, since it gives no value."}}, "run_times": {"this_property": ["The learned potential PET-OMat, first guess at the structure, which DFT may not use (20 atoms): 9 s on 4 vCPUs (AMD EPYC).", "The learned potential PET-OMat, screening and relaxations of candidate slabs, 4 runs (at most 128 atoms): from 3.4 min (1 face) to 9.3 min (14 faces) on 16 vCPUs (AMD EPYC), summing to 20 min.", "r²SCAN relaxation in a fixed cell, 5 runs (cell with vacuum): from 53 s (60 atoms, 6 k-points, 11 steps) to 5.2 min (160 atoms, 3 k-points, 16 steps) on 16 vCPUs (AMD EPYC), summing to 12 min.", "r²SCAN single point, 12 runs: from 11 s (20 atoms, 52 k-points) to 3.7 min (60 atoms, 64 k-points, cell with vacuum) on 16 vCPUs (AMD EPYC), summing to 17 min.", "r²SCAN single point, 3 runs (20 atoms): from 15 s to 19 s (both of those: 36 k-points) on 4 vCPUs (AMD EPYC), summing to 52 s.", "r²SCAN single point with band energies, 2 runs (cell with vacuum): 3.2 min (160 atoms, 3 k-points, bands at 11 k-points) and 6.0 min (180 atoms, 4 k-points, bands at 14 k-points) on 16 vCPUs (AMD EPYC).", "r²SCAN single point with band energies, 2 runs (20 atoms, bands at 1 k-point): 10 s (54 k-points) and 10 s (3×3×3 k-mesh) on 4 vCPUs.", "HSE06 single point with band energies (20 atoms, 54 k-points, bands at 1 k-point): 31 s on 16 vCPUs (AMD EPYC).", "HSE06 single point (100 atoms, 2 k-points, cell with vacuum): 3.3 min on 16 vCPUs (AMD EPYC).", "Together these used 17 vCPU-hours.", "These runs were for 5 cuts of its faces together."]}}